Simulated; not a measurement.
{"kind": "a ferroelectric domain wall's energy and its barrier to moving", "material": "ZnO", "phase": "wurtzite (P6₃mc), whose non-polar parent has flat hexagonal layers. That phase is assumed, and needn't be the stable one, nor switch in practice", "condition": "a bulk crystal strained across its polar axis, by +2% in both directions, with c relaxed, as in a film", "wall": "180° wall on (10-10), the zigzag inversion boundary IDB*", "method": "Plane-wave PAW DFT at 0 K, with no applied field and no zero-point energy, in our DFT code, whose builds are named with the runs below. The main method is r²SCAN+rVV10, on whose forces the structures were relaxed. The periodic cell has 36 sites and two walls, and is 26 Å long. Its first two vectors are the single domain's, and its third was free, under that domain's own stress, so that the energies are enthalpies. The two domains were joined at a plane and relaxed, from 3 starts. The learned potential PET-MAD then relaxed 15 shaken or shifted copies of one wall, and found no other low form that passed our tests. The step is a climbing elastic band of 7 images, on which one wall moves by 2.85 Å to its next like place, everywhere at once. PET-MAD relaxed 4 starting paths, and DFT 1 of them, with steps that the potential proposed. All that was done again in r²SCAN and PBEsol, each from its own relaxed crystal. The values in LDA and HSE06 are single points on the main method's structures, stretched to each one's own lattice, which tend to agree better than separate relaxations would. Our DFT code's energies are on a 4×6×1 k-mesh through Γ, where the relaxations had it shifted, at a cutoff of 540 eV (510 in HSE06). Its search for lower electronic states was on for each of those points, which were closed shells, without spin. A real wall moves far more easily, by small nuclei and with the help of heat.", "numerical_checks": "In a few early wurtzites and PbTiO₃, VASP's wall energies and barriers on the same structures lay within 3% of these. In 19 walls a search three times as wide changed no energy by over 0.1%, and lowered no barrier by over 3.4 mJ/m² (7%). In short cells of 17 wurtzites and PbTiO₃ the RPA's wall energies lay 3 to 14% over r²SCAN's, and its barriers within 9%. In AgI, CuI and CuBr its energies were 25 to 290% higher, and its barriers up to 41%. In nine fluorites its energies lay within 3%, but for the Pbca wall's, which were about 10 mJ/m² (35 to 71%) lower, and its barriers were up to 54% higher. In longer cells GaN's values moved by under 1%, and the energy and barrier of PbTiO₃'s 90° wall by 1.5 and 11%.", "series": ["The 180° wall on (10-10), the zigzag inversion boundary IDB*, in bulk ZnO that is strained across its polar axis, changing the biaxial strain"], "lab_check": "No measured barrier or binding energy was found, nor any directly measured wall energy, so those are unchecked. The main method met five of six marks on walls' structure and gap, which were set beforehand. At GaN's (10-10) wall one domain's Ga layers lie 7.5 pm along c from the other's N layers, against a measured 8 ± 1 (7% less), and the wall expands by 4.7 pm, against 0 ± 4, which is the miss (1.7% of the planes' spacing; Labat et al., doi:10.1021/acsnano.5b03857). That plane is lower than (11-20), as is seen. The gap there is unchanged within 0.4%, where luminescence suggests a fall of 0.55% (arXiv:1607.04036). That met its mark only barely, so small changes of a gap shouldn't be trusted. In GaN with 31% Sc, the steps between facing columns are 2% larger for the metals, and 15% smaller for N, than those imaged in a film that its authors modelled at that share (arXiv:2312.08645).", "wall_energy_mJ_per_m2": {"r²SCAN+rVV10": 157.7, "r²SCAN": 144.6, "PBEsol": 139.9, "LDA": 162.1, "HSE06": 128.0}, "barrier_to_one_step_mJ_per_m2": {"r²SCAN+rVV10": 172.2, "r²SCAN": 172.0, "PBEsol": 171.5, "LDA": 188.6, "HSE06": 174.7}, "agreement": "The methods agree on the sign of the wall's energy, and span 21% of the largest value. The methods agree on the sign of the barrier, and span 9% of the largest value.", "frame": "The wall lies in the xy plane, with the domain A above it and B below, and a step moves it upwards, so that B grows. From the non-polar parent, A's cations are shifted against its anions towards +x, and B's towards −x, and at a 90° wall both towards +z as well. A row is a line of atoms along x.", "in_r²SCAN+rVV10": {"single_domain": {"lattice_Å": {"a": 3.29, "c": 5.081}, "tensile_stress_GPa": {"a": 4.2, "c": 0.0}, "change_of_polarisation_as_the_wall_passes_by_Berry_phases_µC_per_cm2": 152.5}, "expansion_across_the_wall_pm": 6, "offset_of_A's_cation_lattice_from_B's_along_x_and_y_pm": [62, 0], "rows_across_the_wall": {"columns": "element, height above the wall (Å), shift along x (Å) from the middle of its three anions in the basal plane and the two along c", "rows": ["Zn -4.7 -0.553", "Zn -3.8 -0.557", "Zn -1.9 -0.538", "Zn -0.9 -0.417", "Zn 1.0 0.417", "Zn 1.9 0.538", "Zn 3.8 0.557", "Zn 4.7 0.553", "Zn 6.6 0.554"]}, "bonds_and_charges": {"about": "An ion's neighbours are the counter-ions within 1.27 times the mean of its three shortest bonds.", "in_a_domain": {"Zn": {"ions_by_number_of_neighbours": {"4": 2}, "shortest_mean_longest_bond_Å": [1.978, 1.981, 1.987], "least_and_most_Bader_charge": [1.29, 1.29]}, "O": {"least_and_most_Bader_charge": [-1.29, -1.29]}}, "within_2.9_Å_of_the_wall": {"Zn": {"ions_by_number_of_neighbours": {"4": 4}, "shortest_mean_longest_bond_Å": [1.963, 1.982, 2.042], "least_and_most_Bader_charge": [1.29, 1.29]}, "O": {"least_and_most_Bader_charge": [-1.3, -1.29]}}, "the_same_at_the_top_of_the_step": {"Zn": {"ions_by_number_of_neighbours": {"4": 4}, "shortest_mean_longest_bond_Å": [1.939, 2.0, 2.394], "least_and_most_Bader_charge": [1.29, 1.3]}, "O": {"least_and_most_Bader_charge": [-1.3, -1.29]}}}, "step": {"wall's_area_in_the_cell_Å2": 16.7, "images'_energies_meV": [0, 72, 159, 180, 169, 180, 159, 70, 0], "share_of_the_step's_dipole_by_formal_charges": [0.0, 0.13, 0.26, 0.36, 0.5, 0.64, 0.74, 0.87, 1.0], "furthest_move": "Zn, by 0.57 Å", "order": "The cell's 2 moving rows go one after another.", "field_that_would_tilt_every_image_below_the_start_to_first_order_MV_per_cm": 13.0}}, "in_r²SCAN": {"lattice_Å": {"a": 3.3, "c": 5.1}, "tensile_stress_GPa": {"a": 4.2, "c": 0.0}, "change_of_polarisation_as_the_wall_passes_by_Berry_phases_µC_per_cm2": 152.3}, "in_PBEsol": {"lattice_Å": {"a": 3.294, "c": 5.104}, "tensile_stress_GPa": {"a": 4.1, "c": 0.0}, "change_of_polarisation_as_the_wall_passes_by_Berry_phases_µC_per_cm2": 153.9}, "band_edges": {"about": "On the k-mesh, with the potentials lined up in the middles of the domains.", "r²SCAN+rVV10": {"gap_of_a_single_domain_eV": 1.229, "gap_of_the_cell_with_walls_eV": 1.218, "shifts_of_its_valence_and_conduction_edges_eV": [0.03, 0.02]}, "HSE06": {"gap_of_a_single_domain_eV": 2.518, "gap_of_the_cell_with_walls_eV": 2.515, "shifts_of_its_valence_and_conduction_edges_eV": [0.02, 0.02]}}, "structure_in_r²SCAN+rVV10": {"about": "The atoms within 5.5 Å of the plane where the domains were joined, in Å.", "cell": [[5.081, 0.0, 0.0], [0.0, 3.29, 0.0], [0.001, 1.645, 25.756]], "atoms": ["Zn -0.230 1.646 -4.767", "O 2.864 1.646 -4.773", "Zn 2.308 0.000 -3.828", "O 0.323 0.000 -3.819", "Zn -0.221 0.000 -1.910", "O 2.867 0.000 -1.926", "Zn 2.347 1.646 -0.991", "O 0.304 1.646 -0.975", "Zn 0.350 1.645 1.005", "O 2.392 1.646 0.989", "Zn 2.917 3.291 1.925", "O -0.171 3.291 1.940", "Zn 0.389 3.291 3.842", "O 2.374 3.291 3.833", "Zn 2.926 1.646 4.781", "O -0.167 1.646 4.786"]}, "run_times": ["r²SCAN+rVV10 relaxation of the unit cell in our DFT code, with starts or steps proposed by the learned potential PET-MAD, and its Berry phases, 2 runs (4 atoms): 22 to 25 s each on 8 vCPUs (AMD EPYC).", "r²SCAN+rVV10 relaxations and elastic bands of a clean wall in our DFT code, with starts or steps proposed by the learned potential PET-MAD (36 atoms): 272 s on 8 vCPUs (AMD EPYC).", "r²SCAN+rVV10 single points in our DFT code, with a search for lower electronic states (36 atoms): 38 s on 8 vCPUs (AMD EPYC).", "LDA relaxation of the unit cell in our DFT code, with starts or steps proposed by the learned potential PET-MAD, and its Berry phases, 2 runs (4 atoms): 22 to 30 s each on 8 vCPUs (AMD EPYC).", "LDA single points in our DFT code, with a search for lower electronic states (36 atoms): 36 s on 8 vCPUs (AMD EPYC).", "HSE06 relaxation of the unit cell in our DFT code, with starts or steps proposed by the learned potential PET-MAD, 2 runs (4 atoms): 25 to 57 s each on 8 vCPUs (AMD EPYC).", "HSE06 single points in our DFT code, with a search for lower electronic states (36 atoms): 23 s on one H200.", "r²SCAN relaxation of the unit cell in our DFT code, with starts or steps proposed by the learned potential PET-MAD, and its Berry phases, 2 runs (4 atoms): 22 to 23 s each on 8 vCPUs (AMD EPYC).", "r²SCAN relaxations and elastic bands of a clean wall in our DFT code, with starts or steps proposed by the learned potential PET-MAD (36 atoms): 308 s on 8 vCPUs (AMD EPYC).", "r²SCAN single points in our DFT code, with a search for lower electronic states (36 atoms): 32 s on 8 vCPUs (AMD EPYC).", "PBEsol relaxation of the unit cell in our DFT code, with starts or steps proposed by the learned potential PET-MAD, and its Berry phases, 2 runs (4 atoms): 19 to 22 s each on 8 vCPUs (AMD EPYC).", "PBEsol relaxations and elastic bands of a clean wall in our DFT code, with starts or steps proposed by the learned potential PET-MAD (36 atoms): 319 s on 8 vCPUs (AMD EPYC).", "PBEsol single points in our DFT code, with a search for lower electronic states (36 atoms): 27 s on 8 vCPUs (AMD EPYC)."]}